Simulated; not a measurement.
{"fragment": "Hf(CH3NCH2)", "formula": "HfC2H5N", "face": "HfN(100)", "about": "Part of a network of reactions for the thermal atomic layer deposition of HfN on itself. The slab was cut from the crystal at rev-vdW-DF2's lattice (a = 4.529 Å), and is 6.9 Å thick, with its lowest 50% of atoms held and Hf and N outermost. In rev-vdW-DF2 it had the lowest surface energy of 6 endings with the film's own formula, of 6 low-index faces that aren't polar, each in its smallest cell. In rev-vdW-DF2's tests of this slab with Cl, CO and an adatom, a finer k-mesh than the energies' moved an energy of adsorption by up to 0.02 eV (1.1%), a wider cell (where the site was the same) by 0.01 eV (0.6%), and more held layers by 0.07 eV (3.0%), where the percentages are of those energies' mean size. Its low work function can bring the program's warning of density in the vacuum, but 7.5 Å more vacuum moved the energies of NH₃, NH₂ and Br by at most 0.001 eV (0.1% of their binding). Vibrations are taken on a rigid slab, so by the reduced mass the stretch of a bond to one of its N, other than H's, can be a quarter or more too low.", "method": "Plane-wave PAW DFT. rev-vdW-DF2 made the structures and vibrations, from starts that learned potentials proposed, and r²SCAN+rVV10, optB88-vdW and RPBE are single points on those structures. optB88-vdW is close kin to rev-vdW-DF2, so their agreement shows little, and RPBE has no dispersion, so it binds large fragments too weakly. A star marks what is adsorbed. Each fragment is alone in its cell on a clean face, where a film that grows is crowded and rough. Energies are electronic, with no zero-point energy unless they say so. The slab is Hf40N40, with its lowest 40 atoms held, in a cell of 1.03 nm² by 25 Å, with a dipole correction. Its k-mesh is 2×2 shifted for structures and 3×3 for energies, which are extrapolated from a Gaussian smearing of 0.2 eV. Each energy had a search for lower electronic states. rev-vdW-DF2's also tested for a magnet, and the other methods have spin only where it found one. Free molecules and solids were relaxed in rev-vdW-DF2 too, in cells and meshes of their own, and each method has one cutoff for them and the slab. Atoms count as bonded within 1.22 times the sum of their covalent radii plus 0.1 Å, and hollows of different stacking aren't told apart. Wavenumbers are with the slab held still, so by the reduced mass the stretch of a bond to one of its atoms is too low, by up to about half where that atom is much the lighter.", "search": "The learned potential PET-MAD relaxed 112 starts, which were made by docking it at random sites. It then tried 64 changes to the lowest. Another learned potential relaxed 144 more starts. DFT relaxed 3 of the proposed structures.", "known_errors": ["Against 9 binding energies of H, O and small molecules on Ru, Rh and Ir, derived from measurements, the mean absolute error was 0.33 eV (29% of the mean size) in rev-vdW-DF2, 0.49 (43%) in r²SCAN+rVV10, 0.33 (29%) in optB88-vdW and 0.29 (25%) in RPBE. In rev-vdW-DF2, all of them were too strong. RPBE's error is mostly that of NH₃ and two alkanes, which it binds too weakly or not at all. In rev-vdW-DF2, 7 differences between them of over 0.2 eV (0.61 on average) were 25% off, and 100% had the right sign. So rev-vdW-DF2 missed our pass mark (0.2 eV and 25%, with differences under 50% off and 85% right in sign). Trends between faces are barely tested. No measured case had a halogen, a precursor or a large ligand, or was on Mo or a compound.", "In all 26 whole reactions that were checked against tabulated enthalpies (of metal halides, carbonyls and RuO₄), all four methods put the way from the gaseous precursor to the film too far uphill, by a mean 1.6 to 1.9 eV a molecule (47% to 57% of the mean size). Their spread doesn't show this error, and how it's shared among the steps is unknown.", "A random 75 early fragments were searched again, about three times as hard and from another seed. In rev-vdW-DF2 that found a state over 0.1 eV lower (3% of a mean formation energy) in 6 of them, by at most 0.8 eV. The larger ones among them had had about 50 to 65 starts on PET-MAD, where later ones have 112."], "formation_energy_eV": {"reaction": "Hf(solid) + 2 CH4(g) + NH3(g) → Hf(CH3NCH2)* + 3 H2(g)", "rev-vdW-DF2": 2.2, "r²SCAN+rVV10": 2.29, "optB88-vdW": 1.99, "RPBE": 3.48, "range": "1.49 eV, 60% of their mean size (0.30 eV without RPBE)", "signs": "agree"}, "in_rev-vdW-DF2": {"bonded": "Hf to 4 Hf and 1 N; C to 1 Hf; N to 1 Hf", "bonds_to_the_slab_Å": {"Hf1–N(s)": [2.1], "Hf1–Hf(s)": [3.0, 3.01, 3.22, 3.23], "C2–Hf(s)": [2.64], "N5–Hf(s)": [2.27]}, "own_bonds_Å": {"Hf1–C2": 2.28, "C2–H3": 1.12, "C2–H4": 1.11, "Hf1–N5": 2.18, "C2–N5": 1.46, "N5–C6": 1.46, "C6–H7": 1.1, "C6–H8": 1.11, "C6–H9": 1.11}, "bader_charge_e": -0.32, "bader_charges_e": {"Hf1": 0.85, "C2": -0.2, "H3": -0.04, "H4": -0.01, "N5": -1.22, "C6": 0.32, "H7": -0.01, "H8": -0.01, "H9": -0.02}, "work_function_eV": {"clean": 2.87, "with_it": 2.91}, "d_band_centre_of_the_bonded_atoms_when_clean_eV": 1.44, "largest_move_of_a_slab_atom_Å": 0.17, "wavenumbers_cm-1": "77 86 91 129 149 176 230 295 381 393 451 487 852 982 1045 1096 1121 1153 1377 1395 1418 1441 2799 2846 2861 2906 2957", "poses_and_their_eV_above_it_on_the_structures_mesh": [["Hf to 4 Hf and 1 N; C to 1 Hf; N to 1 Hf", 0.0], ["Hf to 4 Hf and 1 N; N to 1 Hf", 0.11], ["Hf to 4 Hf and 1 N; C to 1 Hf", 0.17]], "structure_Å": "Hf1 0.00 0.00 2.04; C2 -1.94 -1.17 2.37; H3 -1.71 -1.44 3.43; H4 -2.79 -1.80 2.06; N5 -2.16 0.26 2.19; C6 -2.75 1.01 3.30; H7 -2.59 2.09 3.15; H8 -3.84 0.82 3.37; H9 -2.30 0.72 4.27; Hf(s) -2.32 0.93 0.02; Hf(s) 0.78 2.00 -0.05; Hf(s) 1.82 -1.15 -0.06; Hf(s) -1.29 -2.15 0.00; N(s) -0.26 -0.08 -0.03"}, "run_times": ["a search for a fragment's poses with the learned potential PET-MAD (89 atoms): 580 s on 16 vCPUs (Intel Xeon).", "relaxations with a learned potential, and not DFT (89 atoms): 13 s on one shared H100.", "rev-vdW-DF2 relaxation of a slab, 4 runs (80 to 89 atoms): 41 to 446 s each on 16 vCPUs (AMD EPYC, Intel Xeon).", "rev-vdW-DF2 single point on a slab, with a search for lower electronic states, 3 runs (80 to 89 atoms): 50 to 1,159 s each on 16 vCPUs (AMD EPYC, Intel Xeon).", "r²SCAN+rVV10 single point on a slab, with a search for lower electronic states, 2 runs (80 to 89 atoms): 185 to 241 s each on 16 vCPUs (AMD EPYC).", "optB88-vdW single point on a slab, with a search for lower electronic states, 2 runs (80 to 89 atoms): 68 to 101 s each on 16 vCPUs (AMD EPYC).", "RPBE single point on a slab, with a search for lower electronic states, 2 runs (80 to 89 atoms): 60 to 64 s each on 16 vCPUs (AMD EPYC).", "rev-vdW-DF2 force constants of an adsorbate by finite differences in the DFT code, 2 runs (89 atoms): 797 to 1,395 s each on 16 vCPUs (Intel Xeon)."]}